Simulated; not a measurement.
{"formula": "TlSe", "space_group": "I4/mcm", "property": "relaxed structure and ground state", "method": {"name": "MS2", "program": "VASP 6.6.1", "in_general": "The crystal is relaxed with density functional theory in VASP, a plane-wave PAW code, using MS2, a meta-GGA functional, with spin. DFT starts from a learned potential's guess (PET-MAD or PET-OMat) where that lies near the starting structure, and from the starting structure too where the guess goes far. A few collinear magnetic orders are tried wherever a moment survives, and the relaxation keeps the starting symmetry unless such an order lowers it. All this is at 0 K, for perfectly ordered crystals, without zero-point energy, spin–orbit coupling, a Hubbard U or long-range dispersion forces. VASP gives the energies, forces and stresses, and our own optimiser moves the atoms and the cell, with the stress corrected for the finite cutoff. In our tests, runs on one structure settled in states up to 0.17 eV per atom apart, and volumes were up to 8% too small.", "caveats": ["Spin–orbit coupling, which is left out, may narrow or close this gap. In our tests on 202 insulators with thallium, pooled over methods from PBE and r²SCAN to hybrids and G₀W₀, it took 0.15 eV off the gap in the median, and up to 1.0."]}, "structure": {"cell": {"a": 8.043, "c": 7.006}, "sites": [["Tl", "4a", 0, 0, 0.25], ["Tl", "4b", 0, 0.5, 0.25], ["Se", "8h", 0.1798, 0.6798, 0]], "relaxed_in": "MS2", "starting_structure": "a measured one from the Crystallography Open Database", "before_relaxation": {"space_group": "I4/mcm", "cell": {"a": 8.02, "c": 6.971}, "sites": [["Tl", "4a", 0, 0, 0.25], ["Tl", "4b", 0, 0.5, 0.25], ["Se", "8h", 0.1784, 0.6784, 0]]}}, "values": {"volume_Å3_per_atom": 28.33, "density_g_per_cm3": 8.31, "formation_energy_eV_per_atom": -0.26, "band_gap_eV": 0.17, "least_direct_gap_eV": 0.73, "magnetic_order": "none"}, "measured": ["Measured at an unlisted temperature: a = 8.020 Å and c = 6.971 Å (Bradtmöller et al., Zeitschrift für anorganische und allgemeine Chemie 620, 1073, 1994; COD 1523293). The relaxed volume is 1.1% larger. In the measured cell, the relaxed fractional coordinates put every atom within 0.02 Å of its measured place."], "notes_on_the_results": {"notes": ["Relaxed TlSe: space group I4/mcm, 8 atoms in the primitive cell, 28.33 Å³ per atom, 8.31 g/cm³", "Neighbours: Tl1 has 8 Se at 3.43 Å and 2 Tl at 3.50 Å. Tl2 has 4 Se at 2.69 Å [TlSe₄ tetrahedron, angles 99 to 115°]. Se has 6 Tl (2 at 2.69 and 4 at 3.43 Å, the nearest two 81° apart).", "Formation energy: −0.260 eV per atom, from hcp Tl (space group P6_3/mmc) and trigonal Se (space group P3_121).", "Magnetism: no moments survive from a start with parallel spins.", "Band gap (MS2): 0.17 eV, indirect, from the zone-boundary point k = (1, 0, 0) to a point near k = (0.5, 0.5, 0.26). The least direct gap is 0.73 eV, at a point near k = (0, 0, 0.86). Spin–orbit coupling, which is left out, may narrow or close this gap. In our tests on 202 insulators with thallium, pooled over methods from PBE and r²SCAN to hybrids and G₀W₀, it took 0.15 eV off the gap in the median, and up to 1.0. Here k is in the reciprocal axes of the conventional cell."]}, "run_times": {"this_calculation": ["VASP, MS2 single point (8 atoms, 3×3×3 k-mesh, spin-polarised, light settings): 1.7 min on 4 vCPUs (Intel Xeon).", "The learned potential PET-OMat, finite-difference Hessian to precondition DFT's relaxation, 2 runs (8 atoms): 9 to 11 s each on 4 vCPUs.", "VASP, MS2 relaxation (8 atoms, 3×3×3 k-mesh, 4 steps): 3.8 min on 4 vCPUs (Intel Xeon).", "VASP, MS2 relaxation (8 atoms, 5×5×5 k-mesh, 3 steps): 1.9 min on 16 vCPUs (Intel Xeon).", "VASP, MS2 single point with band energies (8 atoms, 5×5×5 k-mesh, bands at 154 k-points): 15 min on 4 vCPUs (Intel Xeon).", "Together these used 1.9 vCPU-hours."]}}